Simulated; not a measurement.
{"formula": "Sr2YbMoO6", "space_group": "P2_1/c", "property": "a calculation that gave no result", "of": {"calculation": "small strains"}, "method": {"name": "small strains, for the crystal as relaxed in r²SCAN+U (U = 2.7 eV on Mo)", "program": "The DFT code for the ground state"}, "notes": ["The remaining notes are on the crystal's structure and ground state.", "r²SCAN binds trivalent Yb too weakly, by about 0.6 eV for each Yb atom beyond its usual error, and divalent YbCl₂ by 0.4, in our tests against measurement. It also puts Yb's filled 4f levels too high, which narrows the gap of a compound of divalent Yb or closes it.", "Beside the open 4f shell of trivalent Ce, Eu or Yb, the gap in r²SCAN+U usually opens at the 4f levels, and was 4 to 8 times too narrow in our tests on five oxides.", "r²SCAN+U can choose the wrong magnetic order, or give one to a crystal that really has none."], "caution": "The crystal's structure or ground state is in some doubt; see the notes after the results.", "structure": {"cell": {"a": 5.761, "b": 5.788, "c": 9.974, "beta": 124.74}, "sites": [["Sr", "4e", 0.2569, 0.0343, 0.752], ["Yb", "2a", 0, 0, 0], ["Mo", "2d", 0.5, 0, 0.5], ["O", "4e", 0.1894, 0.0174, 0.2632], ["O", "4e", 0.2681, 0.694, 0.0354], ["O", "4e", 0.3421, 0.2229, 0.0401]], "relaxed_in": "r²SCAN+U (U = 2.7 eV on Mo)", "starting_structure": "a calculated one from the Open Quantum Materials Database"}, "ground_state": {"method": "r²SCAN+U", "program": "dft", "energy_above_hull_meV_per_atom": 0, "magnetic_order": "ferrimagnetic"}, "notes_on_the_results": {"notes": ["A strained cell's electrons did not reach self-consistency.", "The remaining notes are on the crystal's structure and ground state.", "A further run with spin–orbit coupling ended with markedly other moments than the ground state's, which may or may not be the coupling's doing."]}, "run_times": {"this_calculation": ["r²SCAN+U relaxation in a fixed cell for the elastic constants, 4 runs (20 atoms, 567 k-points, spin-polarised): from 20 min (7 steps) to 35 min (8 steps) on 16 vCPUs (AMD EPYC), summing to 1.8 h.", "r²SCAN+U relaxation in a fixed cell for the elastic constants, with its SCF unconverged, 6 runs (20 atoms, 567 k-points, spin-polarised): 8.2 to 29 min each on 16 vCPUs (AMD EPYC), summing to 1.7 h.", "Together these used 57 vCPU-hours."]}}